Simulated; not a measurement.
{"what": "The passage of one Fe atom through monolayer 1H-MoS₂ with a 21.8° tilt boundary of pentagons and heptagons, with S–S bonds.", "series": ["Metals through monolayer 1H-MoS₂ with a 21.8° tilt boundary of pentagons and heptagons, with S–S bonds (the metal changes)", "Fe through openings in monolayer 1H-MoS₂ (the opening changes)"], "method": "Plane-wave PAW DFT in our DFT code, with a smooth cutoff about 510 eV, Gaussian smearing of 0.01 eV, a dipole correction and a search for lower electronic states at each minimum and top. Structures, and every value that names no other method, are from r²SCAN+rVV10 on Γ alone, at its own lattice constant. The values of HSE06+rVV10, rev-vdW-DF2, RPBE are single points at those structures, and not their own minima or saddles. HSE06's rVV10 has our DFT code's own fitted damping. RPBE has no dispersion. Each value under energies includes the change that r²SCAN+rVV10 gave on a Γ-centred 3×3 k-mesh. The periodic cell is neutral, with one guest, and the sheet free-standing, with no substrate, metal film or field. Energies are static, with no zero-point or thermal terms, and with collinear spin and no spin–orbit coupling.", "search": "The learned potential PET-MAD-S 1.6 proposed the structures: it dropped the atom on up to ten spots of each face (or of one, where they're alike) and put it at 16 random places in the sheet, all within 2.6 Å of the defect's middle, and relaxed 6 ways through, of which 1 had its minima relaxed in DFT. The minima and tops given here were then relaxed in r²SCAN+rVV10, with every atom free and the cell fixed, the tops by a climbing elastic band. The atom was also dropped into the widest channel in r²SCAN+rVV10 itself. The path is the lowest over all those hops, which may be joined through copies by symmetry. Hops that looked far lower than the highest weren't climbed. No path was tried on which the atom stays behind in place of one of the sheet's, so a lower route may exist.", "lab_check": "The barriers are unchecked, as we found no measured one for a metal's passage through a known opening. Against related measurements, mostly on supported sheets or bulk crystals, r²SCAN+rVV10 missed two of our marks. Taking a top under the free atom's energy plus 0.3 eV as passable, it gave 4 of 5 reported outcomes (3 of them inferred with DFT's help), but not the only one that was blocked, Au at bilayer silica. For K on graphene it gave a binding 46% (0.46 eV) stronger, and a height just over 7% lower, than those on graphite, against marks of 25% and 7%. It met our marks on 6 bond lengths in graphene's holes (1.2% off on average; 4 are EXAFS fits of N-doped carbon powders) and on adatoms' sites and magnetism (5 of 6 right, but not Co's site).", "known_errors": "The search can miss a lower path or minimum. A second one, with other random starts and twice the effort, moved 5 of 58 random cases' barriers by over 0.1 eV: one down by 0.4 eV (53%), and four up by 8 to 14%. Another learned potential led DFT to a barrier over 0.1 eV lower in 2 of 27 (by 4 to 5%), and to such a deeper minimum in 1 of 28 (by 7% of its binding). Cells about twice as large moved 10 barriers by 0.05 eV on average (1.5% of their mean, but 45% of the smallest), and their binding energies by up to 7%, though the cases that depend most on the k-mesh weren't among them. In 4 cases VASP, on the same structures, differed by up to 0.02 eV in the barrier (at most 8%) and up to 0.13 eV in the binding energy (29% of that one).", "definitions": "A minimum counts if the guest has pulled none of the sheet's atoms from its place and lies within 3.4 Å of the defect's axis, or else only where no other was found. A landing is the lowest such one that an atom dropped from that side relaxed into, which can lie within the sheet, or at which the proposed paths stopped at over 2.1 Å from the middle on that side, if the way from there has the same top. A barrier is the path's top over that landing, so it leaves out the energy to get away again afterwards. The binding energy is the free atom's and the empty sheet's, less that of the deepest minimum that counts, which needn't lie on the path. A height is over the sheet's middle plane, as that lies about the atom. The solid metal is bcc Fe.", "empty_sheet": {"cell": "Mo40S80", "unstrained_lattice_constant_A": 3.172, "faces_are_alike": true, "widest_straight_channel_radius_to_the_nuclei_A": 2.02, "cell_moment_muB": {"r²SCAN+rVV10": 0.0, "HSE06+rVV10": 0.0, "rev-vdW-DF2": 0.0, "RPBE": 0.0}, "highest_filled_and_lowest_empty_level_from_the_upper_vacuum_eV": {"r²SCAN+rVV10": [-5.43, -5.31], "HSE06+rVV10": [-5.77, -5.17]}, "about": "The cell holds two opposed boundaries, 10.5 Å apart, and its sides were relaxed before the guest came. The second has the other element's like bonds, and the levels can be its."}, "free_atom_moment_muB": {"r²SCAN+rVV10": 4.0, "HSE06+rVV10": 4.0, "rev-vdW-DF2": 4.0, "RPBE": 4.0}, "outcome": "A trap lies on the path, out of which the atom has to climb about 1.0 eV in r²SCAN+rVV10, more than the barrier from above. A negative barrier means that those single points put the top's structure under the landing's, so that they show no barrier at that structure. In r²SCAN+rVV10 the opening holds the atom 3.5 eV more tightly than the perfect sheet does, so getting away costs more than passing.", "energies": {"barrier_from_above_eV": {"r²SCAN+rVV10": 0.0, "HSE06+rVV10": -0.04, "rev-vdW-DF2": -0.01, "RPBE": 0.01}, "binding_energy_eV": {"r²SCAN+rVV10": 5.56, "HSE06+rVV10": 4.8, "rev-vdW-DF2": 5.8, "RPBE": 4.73}, "top_over_the_free_atom_eV": {"r²SCAN+rVV10": -4.54, "HSE06+rVV10": -3.87, "rev-vdW-DF2": -4.71, "RPBE": -3.77}, "top_over_the_deepest_minimum_eV": {"r²SCAN+rVV10": 1.02, "HSE06+rVV10": 0.93, "rev-vdW-DF2": 1.1, "RPBE": 0.96}, "deepest_minimum_over_the_solid_metal_eV": {"r²SCAN+rVV10": -0.68}, "top_over_the_solid_metal_eV": {"r²SCAN+rVV10": 0.34}, "deepest_minimum_over_an_adatom_on_the_perfect_sheet_eV": {"r²SCAN+rVV10": -3.49, "HSE06+rVV10": -3.76, "rev-vdW-DF2": -3.52, "RPBE": -3.16}, "top_over_an_adatom_on_the_perfect_sheet_eV": {"r²SCAN+rVV10": -2.47, "HSE06+rVV10": -2.84, "rev-vdW-DF2": -2.42, "RPBE": -2.2}}, "agreement": {"barrier_from_above": "The 4 functionals span 0.05 eV, and differ in sign.", "binding_energy": "The 4 functionals span 1.07 eV (19% of r²SCAN+rVV10's value), and agree on the sign.", "top_over_the_free_atom": "The 4 functionals span 0.94 eV (21% of r²SCAN+rVV10's value), and agree on the sign."}, "landing_from_above": {"height_A": 0.9, "nearest_neighbours_A": {"S": [2.2, 2.2, 2.46, 2.46], "Mo": [2.62, 2.63, 2.63]}, "guest_hirshfeld_moment_muB": 2.66, "guest_bader_charge_e": 0.74, "sheet_bonds_opened": ["S–S from 2.07 to 2.77 Å"], "largest_move_of_a_sheet_atom_A": 0.39, "cell_moment_muB": {"r²SCAN+rVV10": 4.0, "HSE06+rVV10": 4.0, "rev-vdW-DF2": 4.0, "RPBE": 4.0}, "highest_filled_and_lowest_empty_level_from_the_upper_vacuum_eV": {"r²SCAN+rVV10": [-5.5, -5.43], "HSE06+rVV10": [-5.79, -5.41]}}, "deepest_minimum": {"height_A": -0.0, "nearest_neighbours_A": {"S": [2.19, 2.19, 2.19, 2.19], "Mo": [2.64, 2.64, 2.77, 2.77]}, "guest_hirshfeld_moment_muB": 1.98, "guest_bader_charge_e": 0.62, "sheet_bonds_opened": ["S–S from 2.07 to 2.78 Å", "S–S from 2.07 to 2.78 Å"], "largest_move_of_a_sheet_atom_A": 0.37, "cell_moment_muB": {"r²SCAN+rVV10": 2.0, "HSE06+rVV10": 2.0, "rev-vdW-DF2": 2.0, "RPBE": 2.0}, "highest_filled_and_lowest_empty_level_from_the_upper_vacuum_eV": {"r²SCAN+rVV10": [-5.5, -5.42], "HSE06+rVV10": [-5.82, -5.38]}}, "top_of_the_path": {"height_A": 0.78, "nearest_neighbours_A": {"S": [2.2, 2.2, 2.52, 2.52], "Mo": [2.61, 2.61, 2.62]}, "guest_hirshfeld_moment_muB": 2.73, "guest_bader_charge_e": 0.75, "sheet_bonds_opened": ["S–S from 2.07 to 2.78 Å"], "largest_move_of_a_sheet_atom_A": 0.38, "cell_moment_muB": {"r²SCAN+rVV10": 4.0, "HSE06+rVV10": 4.0, "rev-vdW-DF2": 4.0, "RPBE": 4.0}, "highest_filled_and_lowest_empty_level_from_the_upper_vacuum_eV": {"r²SCAN+rVV10": [-5.5, -5.44], "HSE06+rVV10": [-5.8, -5.41]}, "energy_of_bending_the_sheet_alone_eV": 1.06}, "path": {"about": "From above to below, in r²SCAN+rVV10, without the finer mesh. Energies count from the landing from above, and the images' include the smearing's entropy.", "steps": [{"minimum_eV": 0.0, "height_A": 0.9, "nearest_neighbours_A": {"S": [2.2, 2.2, 2.46, 2.46], "Mo": [2.62, 2.63, 2.63]}}, {"hop": "climbed", "top_eV": 0.0, "images_height_A": [0.9, 0.78, 0.03, -0.06, -0.9], "images_eV": [0.0, 0.0, -0.88, -0.84, 0.0], "images_cell_moment_muB": [4.0, 4.0, 2.0, 2.0, 4.0], "its_dips_relaxed": [{"minimum_eV": -1.01, "height_A": 0.0, "nearest_neighbours_A": {"S": [2.19, 2.19, 2.19, 2.19], "Mo": [2.64, 2.64, 2.77, 2.77]}}]}, {"minimum_eV": 0.0, "height_A": -0.9, "nearest_neighbours_A": {"S": [2.2, 2.2, 2.46, 2.46], "Mo": [2.62, 2.63, 2.63]}}], "crosses_this_far_from_the_axis_A": 1.3, "higher_paths_tops_eV": [0.07]}, "structures": {"about": "Cartesian positions in Å, from r²SCAN+rVV10, of the guest and of 24 of the sheet's atoms about its way.", "cell": [[16.932, 0.0, 0.0], [0.0, 20.971, 0.0], [0.0, 0.0, 17.0]], "empty": ["Mo -0.55 2.23 0.00", "S -1.19 3.98 1.54", "S -1.19 3.98 -1.54", "S -1.87 1.04 1.67", "S -1.87 1.04 -1.67", "S 1.22 1.80 1.53", "S 1.22 1.80 -1.53", "Mo 2.41 3.28 0.00", "Mo -0.55 -2.23 0.00", "S 1.22 -1.80 1.53", "S 1.22 -1.80 -1.53", "S -1.87 -1.04 1.67", "S -1.87 -1.04 -1.67", "S -1.19 -3.98 1.54", "S -1.19 -3.98 -1.54", "S -4.79 0.00 1.56", "S -4.79 0.00 -1.56", "Mo 2.41 -3.28 0.00", "S -4.27 3.06 1.59", "Mo -3.67 1.41 0.00", "Mo 1.90 0.00 0.00", "S 3.68 0.00 1.56", "S 3.68 0.00 -1.56", "Mo -3.67 -1.41 0.00"], "landing_from_above": ["Fe -0.38 0.00 1.03", "Mo -0.62 2.46 0.12", "S -1.20 4.23 1.59", "S -1.21 4.07 -1.55", "S -1.89 1.39 1.83", "S -1.81 1.07 -1.46", "S 1.21 1.78 1.62", "S 1.19 1.78 -1.39", "Mo 2.41 3.29 0.05", "Mo -0.62 -2.46 0.11", "S 1.21 -1.78 1.62", "S 1.19 -1.78 -1.39", "S -1.89 -1.39 1.83", "S -1.81 -1.07 -1.46", "S -1.20 -4.23 1.59", "S -1.21 -4.07 -1.55", "S -4.75 0.00 1.67", "S -4.72 0.00 -1.45", "Mo 2.41 -3.29 0.05", "S -4.28 3.15 1.64", "Mo -3.66 1.44 0.12", "Mo 2.06 0.00 0.09", "S 3.77 0.00 1.67", "S 3.73 0.00 -1.55", "Mo -3.66 -1.44 0.12"], "deepest_minimum": ["Fe -1.28 0.00 0.00", "Mo -0.57 2.55 0.01", "S -1.19 4.26 1.57", "S -1.19 4.26 -1.55", "S -1.81 1.39 1.61", "S -1.81 1.40 -1.60", "S 1.24 1.83 1.51", "S 1.24 1.84 -1.50", "Mo 2.42 3.34 0.01", "Mo -0.58 -2.55 -0.01", "S 1.23 -1.84 1.50", "S 1.23 -1.83 -1.51", "S -1.81 -1.40 1.60", "S -1.81 -1.39 -1.61", "S -1.19 -4.26 1.55", "S -1.19 -4.26 -1.57", "S -4.63 0.00 1.56", "S -4.63 0.00 -1.56", "Mo 2.41 -3.34 -0.01", "S -4.30 3.14 1.58", "Mo -3.59 1.52 0.00", "Mo 1.95 0.00 0.00", "S 3.69 0.00 1.58", "S 3.69 0.00 -1.58", "Mo -3.59 -1.52 0.00"], "top_of_the_path": ["Fe -0.43 0.00 0.90", "Mo -0.62 2.48 0.11", "S -1.20 4.24 1.59", "S -1.22 4.09 -1.56", "S -1.88 1.39 1.82", "S -1.80 1.08 -1.45", "S 1.21 1.78 1.60", "S 1.19 1.78 -1.40", "Mo 2.41 3.30 0.04", "Mo -0.62 -2.48 0.11", "S 1.21 -1.78 1.60", "S 1.19 -1.78 -1.40", "S -1.88 -1.39 1.82", "S -1.80 -1.08 -1.45", "S -1.20 -4.24 1.59", "S -1.22 -4.09 -1.56", "S -4.74 0.00 1.67", "S -4.71 0.00 -1.45", "Mo 2.41 -3.30 0.04", "S -4.28 3.15 1.64", "Mo -3.65 1.45 0.12", "Mo 2.06 0.00 0.08", "S 3.76 0.00 1.66", "S 3.73 0.00 -1.56", "Mo -3.65 -1.45 0.12"]}, "run_times": ["relaxation with r²SCAN+rVV10 in our DFT code (3 atoms): 6 s on 8 vCPUs (AMD EPYC).", "starting structures, relaxed by the learned potential PET-MAD-S 1.6 (120 atoms): 83 s on 4 vCPUs (AMD EPYC).", "relaxation with r²SCAN+rVV10 in our DFT code (120 atoms): 51 s on 16 vCPUs (AMD EPYC).", "r²SCAN+rVV10 relaxations in our DFT code, with searches for lower electronic states, 8 runs (120 to 121 atoms): 254 to 945 s each on 16 vCPUs (AMD EPYC).", "a search for resting places and paths, by the learned potential PET-MAD-S 1.6 (121 atoms): 1,265 s on 8 vCPUs (AMD EPYC).", "r²SCAN+rVV10 climbing elastic band in our DFT code, with a search for lower electronic states at its top, 2 runs (121 atoms): 2,229 to 2,763 s each on 16 vCPUs (AMD EPYC).", "single points in our DFT code, with searches for lower electronic states, by r²SCAN+rVV10, rev-vdW-DF2, RPBE, 4 runs (1 to 121 atoms): 396 to 1,145 s each on 16 vCPUs (AMD EPYC).", "HSE06+rVV10 single point in our DFT code, started from r²SCAN+rVV10's, with searches for lower electronic states, 5 runs (1 to 121 atoms): 28 to 442 s each on one H200.", "single points in our DFT code, with searches for lower electronic states, by r²SCAN+rVV10 (120 atoms): 252 s on 16 vCPUs (AMD EPYC).", "single points in our DFT code, with searches for lower electronic states, by r²SCAN+rVV10, rev-vdW-DF2, RPBE (120 atoms): 867 s on 32 vCPUs (AMD EPYC).", "r²SCAN+rVV10 relaxation of the solid metal in our DFT code (1 atoms): 9 s on 8 vCPUs (AMD EPYC)."]}